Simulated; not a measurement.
{"formula": "Y5GaSe5", "space_group": "C2/m", "property": "orbital make-up of the electronic states", "method": {"name": "r²SCAN+rVV10, with Löwdin's projections of the states", "program": "our DFT code", "known_error": "In our tests on 61 crystals, our DFT code and VASP agreed within 0.05 eV on a centre and 1 point on a share nine times in ten, but another choice of orbitals often changes a share by 10 to 60% of itself, and typically moves a centre by 0.1 eV, or by 0.3 for an early metal's d and 0.7 for a metal's p."}, "notes": ["Our DFT code projects the states on free atoms' orbitals, made orthogonal by Löwdin's method, and our own script averages over energy, so counts and shares are approximate.", "A shell's centre is the mean energy of the middle 80% of its filled states, over all its element's atoms, and its marks are the means around their 10% and 90% points. Its count includes its share of the bonds, so a formally empty shell has one too.", "Energies are from the Fermi level, and states are counted down to −17 eV. A shell may have gaps between its marks, so its centre is a mean and needn't be a level. Weight in a distant band can pull a mark far out, and the centre too.", "Densities of states are of both spins, and are converged to about 5%, except beside narrow peaks and in dips. Those at the Fermi level are averaged over about 0.1 eV, so beside a steep edge they take in its tail.", "The rest of the states lies in shells that aren't named, such as most elements' outer s, or in no orbital, as between the atoms. Most metals' empty p shells aren't projected on, so their neighbours' counts and shares take in part of that weight.", "The d shell of Y is wide enough to take in part of the neighbours' states, so its weight in the filled states and at the Fermi level can be too high.", "These states are calculated without spin–orbit coupling, which would split Se 4p."], "values": {"filled_shells": {"Y 4d": {"electrons_per_atom": 1.9, "centre_eV": null, "lower_mark_eV": null, "upper_mark_eV": -0.5}, "Ga 4s": {"electrons_per_atom": 1.2, "centre_eV": -5.84, "lower_mark_eV": -6.3, "upper_mark_eV": -4.0}, "Ga 4p": {"electrons_per_atom": 2.6, "centre_eV": -0.85, "lower_mark_eV": -3.4, "upper_mark_eV": -0.3}, "Se 4p": {"electrons_per_atom": 4.7, "centre_eV": -3.63, "lower_mark_eV": -4.8, "upper_mark_eV": -2.4}}, "states_at_the_fermi_level_per_eV_per_atom": 0.11, "mean_states_per_eV_per_atom_in_ranges_from_the_fermi_level": {"−1.5 to 0 eV": 0.36, "−0.3 to 0 eV": 0.22, "0 to 0.3 eV": 0.095, "0 to 1.5 eV": 0.24}, "shares_at_the_fermi_level_percent": {"Y 4d": 54, "Ga 4p": 29, "Se 4p": 13, "the rest": 4}, "states_at_the_fermi_level_per_eV_per_atom_of_its_element": {"Y 4d": 0.13, "Ga 4s": 0.001, "Ga 4p": 0.37, "Se 4p": 0.032}}, "structure": {"cell": {"a": 12.989, "b": 5.754, "c": 8.146, "beta": 108.41}, "sites": [["Y", "2a", 0, 0, 0], ["Y", "4i", 0.3377, 0, 0.6689], ["Y", "4i", 0.341, 0, 0.1712], ["Ga", "2b", 0, 0.5, 0], ["Se", "2d", 0, 0.5, 0.5], ["Se", "4i", 0.1705, 0, 0.837], ["Se", "4i", 0.1729, 0, 0.3345]], "relaxed_in": "r²SCAN+rVV10", "starting_structure": "a calculated one from the Alexandria database"}, "ground_state": {"method": "r²SCAN+rVV10", "program": "our DFT code", "energy_above_hull_meV_per_atom": 43, "magnetic_order": "none"}, "notes_on_the_results": {"notes": ["Part of Y 4d lies far down, among the s bands, which pull its lower mark down to −9.6 eV, and can pull its centre too, which comes out at −3.10 eV, so neither is given as a value.", "Within 1.5 eV of the Fermi level the density of states, per eV and atom and averaged over about 0.1 eV, is highest (0.80) at −0.65 eV. It stays above half of that from −1.03 to −0.38 eV. Unaveraged, it is under 0.002, as in a gap or a very light band, from about −1.87 to −1.17 eV."]}, "run_times": {"this_property": ["Our DFT code, r²SCAN+rVV10 single point with density of states (11 atoms, 245 k-points, 1,521-point k-mesh for the density of states): 57 s on 16 vCPUs (AMD EPYC)."]}}